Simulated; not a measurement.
{"formula": "Sc2RuGa3", "space_group": "R-3m", "property": "Mössbauer parameters", "of": {"nucleus": "99Ru"}, "method": {"name": "r²SCAN", "program": "dft", "known_error": "In our tests its isomer shifts missed 11 measured ones by 0.06 mm/s on average, of a range of 1.9."}, "notes": ["The parameters are for atoms at rest. Velocities are for the γ ray of 89.4 keV. The coupling is eQVzz, for the excited level's tabulated quadrupole moment Q of +231 mb (Stone, IAEA, INDC(NDS)-0833, 2021).", "The isomer shift is against Ru metal, from the density at the nucleus by a straight line that is fitted to the measured shifts of 11 sites. Four of those are complex ions, which we calculated in salts of our own choice. We haven't compared this nucleus's calculated couplings with measured ones."], "caution": "The crystal's structure or ground state is in some doubt; see the notes after the results.", "structure": {"cell": {"a": 5.22, "c": 12.678}, "sites": [["Sc", "6c", 0, 0, 0.3726], ["Ru", "3a", 0, 0, 0], ["Ga", "9d", 0.5, 0, 0.5]], "relaxed_in": "r²SCAN", "starting_structure": "a calculated one from the Alexandria database"}, "values": {"sites": {"Ru": {"isomer_shift_mm_per_s": -0.4, "quadrupole_coupling_mm_per_s": 0.29, "Vzz_1e21_V_per_m2": 3.77, "asymmetry": 0, "Vzz_axis": "along c"}}}, "ground_state": {"method": "r²SCAN", "program": "dft", "energy_above_hull_meV_per_atom": 48, "magnetic_order": "none"}, "notes_on_the_results": {"notes": ["By Löwdin's projections, Ru's d orbitals hold 7.52 electrons, and dxy + dx²−y² − (dxz + dyz)/2 − dz² is +0.13, with z along the axis of Vzz. These counts move charge from anions to cations, so they compare only between sites with like neighbours, and to about 0.03 electron. A positive imbalance makes Vzz more positive, but uneven p orbitals, which aren't counted, often outweigh it.", "The remaining notes are on the crystal's structure and ground state.", "The crystal lies 48 meV per atom above another structure of this formula, one built by analogy with a form of Sc₂RuAl₃, in space group P6_3/mmc."]}, "run_times": {"this_property": ["r²SCAN single point with electric field gradients (6 atoms, 16×16×16 k-mesh): 26 s on 16 vCPUs (Intel Xeon).", "r²SCAN single point with electric field gradients (6 atoms, 12×12×12 k-mesh): 31 s on 4 vCPUs (Intel Xeon).", "r²SCAN single point (6 atoms, 1,024 k-points): 25 s on 4 vCPUs (Intel Xeon).", "Together these used 11 vCPU-minutes."]}}